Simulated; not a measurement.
{"formula": "Ba2CoInO5", "space_group": "P2_1", "property": "band gap", "method": {"name": "HSE06, without phonons or spin–orbit coupling", "program": "dft", "known_error": "In our tests on 44 magnetic insulators of 3d metals, HSE06 missed the measured gap, mostly an edge of absorption, by 0.7 eV on average, and was usually too wide."}, "notes": ["Whether the gap is direct is judged in the zone of the magnetic cell, which is twice as large as the crystal's primitive cell and folds its bands.", "Excitations within a partly filled d shell can absorb light far below this gap.", "HSE06 with spin–orbit coupling isn't set up here for magnets.", "Spin–orbit coupling, which is left out, may change this gap.", "The remaining notes are on the crystal's structure and ground state.", "r²SCAN+U can choose the wrong magnetic order, or give one to a crystal that really has none.", "With a U, an order of the d orbitals can distort a crystal far more than it really does."], "values": {"band_gap_eV": 3.28, "gap_type": "indirect, but nearly direct", "least_direct_gap_eV": 3.3, "band_gap_with_spin_orbit_eV": null, "sizes_of_the_largest_moments_within_atomic_spheres_μB": {"Co": 2.78, "O": 0.33}}, "structure": {"cell": {"a": 3.455, "b": 10.867, "c": 7.762, "beta": 102.8}, "sites": [["Ba", "2a", 0.1114, 0, 0.2306], ["Ba", "2a", 0.1374, 0.3656, 0.2706], ["Co", "2a", 0.4319, 0.2361, 0.896], ["In", "2a", 0.2123, 0.6589, 0.4162], ["O", "2a", 0.0563, 0.6568, 0.111], ["O", "2a", 0.2873, 0.0305, 0.583], ["O", "2a", 0.3266, 0.2898, 0.6458], ["O", "2a", 0.3484, 0.6785, 0.6932], ["O", "2a", 0.4927, 0.8819, 0.0026]], "relaxed_in": "r²SCAN+U (U = 2.3 eV on Co)", "starting_structure": "a calculated one from the Alexandria database"}, "ground_state": {"method": "r²SCAN+U", "program": "dft", "energy_above_hull_meV_per_atom": 95, "band_gap_eV": 2.05, "magnetic_order": "antiferromagnetic"}, "notes_on_the_results": {"notes": ["The remaining notes are on the crystal's structure and ground state.", "The crystal's relaxation began in space group Cmc2_1 with 18 atoms in the primitive cell, and didn't keep that symmetry.", "The crystal lies 95 meV per atom above another structure of this formula, one from our own calculations in space group Imma."]}, "run_times": {"this_property": ["HSE06 single point with band energies (36 atoms, 12 k-points, bands at 8 k-points, spin-polarised): 1.9 min on 16 vCPUs (AMD EPYC)."]}}